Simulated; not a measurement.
{"formula": "TiNi4As2", "space_group": "P4_2/mnm", "property": "relaxed structure and formation energy", "method": {"name": "r²SCAN", "program": "dft", "known_error": "On magnetic metals in our tests, it missed measured formation enthalpies by 0.08 eV per atom and volumes by 2% on average. Its competing phases and elements may have used any of our builds. Put on one zero, their energies agreed within 0.13 meV per atom in nine of ten, but about one magnetic run in fifty ended in another state."}, "notes": ["A learned potential took the relaxation's first steps, and DFT finished it. No distortion of lower symmetry was looked for, except any that an order of spins or orbitals brings, so the crystal may be unstable against one.", "The hull is built from a list of measured and predicted phases of these elements, in the same method. Most of those were relaxed by a learned potential and then loosely by DFT, which in a few left the potential's cell as it was.", "In our tests the cohesive energies of 22 transition metals missed by 0.4 eV per atom on average, and a compound carries its elements' errors in proportion.", "The states at the Fermi level are averaged over about 0.1 eV.", "The formation energy is relative to ω-Ti (lower in r²SCAN than its usual form), ferromagnetic fcc Ni and black As (not its usual form).", "Our list of phases has no other structure of this formula, so none was compared."], "caution": "Some of these results are doubtful; see the notes after them.", "values": {"formation_energy_eV_per_atom": -0.431, "energy_above_hull_meV_per_atom": 42, "cohesive_energy_eV_per_atom": 4.58, "band_gap_eV": 0.0, "states_at_fermi_level_per_eV_per_atom": 0.7, "unenhanced_sommerfeld_coefficient_mJ_per_K2_per_mol_of_atoms": 1.65, "density_g_per_cm3": 8.11, "volume_Å3_per_atom": 12.66, "magnetic_order": "ferromagnetic", "kind_of_order_is_decided_in_this_method": true, "net_moment_μB_per_formula_unit": 0.8, "dimensions_of_bonding": 3, "is_polar": false, "nearest_neighbours_Å": {"Ni–As": 2.3, "Ti–As": 2.77}, "neighbours": {"Ti": "6 As (2 at 2.77 and 4 at 2.81 Å) and 12 Ni (4 at 3.03 and 8 at 3.08 Å) [TiAs₆ octahedron, angles 82 to 98°]", "Ni": "3 As (1 at 2.30 and 2 at 2.32 Å), 6 Ni (1 at 2.48, 1 at 2.49 and 4 at 2.56 Å) and 3 Ti (1 at 3.03 and 2 at 3.08 Å)", "As": "6 Ni (2 at 2.30 and 4 at 2.32 Å) and 3 Ti (1 at 2.77 and 2 at 2.81 Å)"}, "shortest_distances_of_other_pairs_Å": {"Ti–Ti": 3.7}, "lowest_mixture_of_other_formulas": [{"formula": "Ni12As5", "space_group": "I4/m", "share_of_atoms": 0.466, "formation_energy_eV_per_atom": -0.224, "structure_is_by_analogy": true}, {"formula": "Ti3Ni4As4", "space_group": "Pm", "share_of_atoms": 0.409, "formation_energy_eV_per_atom": -0.76, "structure_is_from": "OQMD"}, {"formula": "TiNi3", "space_group": "P6_3/mmc", "share_of_atoms": 0.125, "formation_energy_eV_per_atom": -0.465, "structure_is_from": "the Materials Project"}], "energy_above_that_mixture_meV_per_atom": 42}, "structure": {"cell": {"a": 6.916, "c": 3.705}, "sites": [["Ti", "2a", 0, 0, 0], ["Ni", "8i", 0.1558, 0.5907, 0], ["As", "4f", 0.2834, 0.2834, 0]], "relaxed_in": "r²SCAN", "before_relaxation": {"source": "a guess, made by putting other elements into another crystal's structure, and relaxing or resizing it with learned potentials", "space_group": "P4_2/mnm", "cell": {"a": 6.921, "c": 3.702}, "sites": [["Ti", "2a", 0, 0, 0], ["Ni", "8i", 0.1572, 0.5894, 0], ["As", "4f", 0.2831, 0.2831, 0]]}}, "notes_on_the_results": {"notes": ["Through its 6 As, Ti shares edges with 2 Ti and 12 Ni, and corners with 8 Ti (Ti–As–Ti 139°) and 12 Ni. Through its 3 As, Ni shares edges with 3 Ti and 1 Ni, and corners with 3 Ti and 13 Ni (Ni–As–Ni 67 to 148°).", "The relaxed crystal is itself among the listed phases, one built by analogy with a form of HfNi₄As₂.", "DFT often gives a metal weak moments that the real one lacks, so this one's may not be real."]}, "run_times": {"relaxation_and_ground_state": ["The learned potential PET-OMat, first guess at the structure, which DFT may not use (14 atoms): 8 s on 4 vCPUs (AMD EPYC).", "r²SCAN single point, 15 runs (14 atoms): from 14 s (180 k-points, light settings) to 48 s (180 k-points, spin-polarised, light settings) on 4 vCPUs (Intel Xeon), summing to 7.7 min.", "r²SCAN single point, 16 runs (spin-polarised): from 11 s (14 atoms, 512 k-points) to 3.3 min (56 atoms, 75 k-points, light settings) on 16 vCPUs, summing to 14 min.", "r²SCAN relaxation, 3 runs: from 18 s (14 atoms, 216 k-points, 5 steps) to 72 s (28 atoms, 252 k-points, spin-polarised, 4 steps) on 16 vCPUs, summing to 2.6 min.", "r²SCAN single point, 3 runs (28 atoms, spin-polarised, light settings): from 43 s (96 k-points) to 1.9 min (90 k-points) on 16 vCPUs, summing to 4.4 min.", "r²SCAN single point with band energies (14 atoms, 504 k-points, bands at 138 k-points, spin-polarised): 28 s on 16 vCPUs (Intel Xeon).", "Together these used 6.3 vCPU-hours."]}}